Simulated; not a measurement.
{"property": "migration barrier of a dopant or an impurity", "host": "In2O3", "host_structure": "bixbyite", "guest": "As", "defect": "interstitial As", "charge": 5, "unpaired_electrons": 0, "choice_of_charge": "A rough first look in r²SCAN tried the charges +5, +3, +1 and −1, and set aside −1, for which it had no lowest form that held its carriers. This one was taken as the lowest of the rest over part of the gap. It needn't be the stable one at a given Fermi level.", "definition": "The highest point of the lowest path that was found on which the guest can travel without end in at least one direction, counted from the defect's lowest form (a form is a relaxed local minimum), at a fixed charge and spin. As for diffusion in equilibrium, the path needn't pass through that form, though a guest that starts there has to get out of it first. The guest may take a host atom's site while that atom stays beside it (within 3.3 Å for the lowest form, unless the path has a lower one, and about 4.7 Å on the way, or 0.3 Å more in the larger cell). It leaves out the energy to form the defect, and any trapping at others.", "method": "Plane-wave PAW DFT in our DFT code, on the host's r²SCAN lattice, with the supercell fixed and all atoms free. Forms were relaxed from many starts and joined by climbing-image elastic bands, in r²SCAN at 420 eV, in 80 sites with one mean-value k-point. The search then went on from its low forms and hops in 320 sites with one mean-value k-point. In all it took 197 relaxations and 156 bands in r²SCAN. r²SCAN's barrier is from single points on the deciding structures, at 520 eV with 2×2×2 k-points. HSE06's adds to each of those the change from r²SCAN to HSE06 in the 80-site cell, where both relaxed the forms and the bands. HSE06 had no search of its own. The barrier has no spin polarisation. Single points at 420 eV, with the searches' k-points, then tested the lowest form and the highest saddle against r²SCAN's triplet and, if that lay under 2.5 eV above, against a start with opposite spins. Warnings about magnetism can come from those. A charged cell has a uniform background, and no correction, which would nearly cancel in a barrier. There is no zero-point, thermal, spin–orbit or added dispersion term.", "known_errors": "Against measured barriers of interstitials, r²SCAN missed 13 in covalent semiconductors, mostly silicon, by 0.11 eV on average (at worst 0.75 too low); 5 of H, Li and He in TiO₂, SnO₂ and In₂O₃ by 0.42 eV on average (at worst 1.15 too low); and 10 loosely measured ones, most in nitrides, by 0.43 eV on average (at worst 1.15 too low). HSE06 did about as well. None was of a halogen or in HfO₂, ZrO₂ or Al₂O₃, and a measured barrier can include trapping or be along a harder direction. The search can miss a lower form or path. A second one, with other random starts and twice the effort, moved 3 of 97 barriers by over 0.1 eV. VASP, on the same structures, came within 0.02 eV of 18 r²SCAN barriers of closed-shell defects in hosts with a gap, on average, and 0.11 at worst.", "doubts": ["Some of these results are doubtful; see the notes after them."], "migration_barrier_eV": {"r2SCAN": 1.33, "HSE06": 1.26}, "r2SCAN_barrier_is_for_travel": "in all three dimensions", "directions": {"about": "These are r²SCAN's as relaxed, and those by extent count from form A. Directions and planes are in the conventional cell, and stand for their equivalents, which together may span more dimensions than one path does. All but the lowest had a lighter search, and so are upper bounds.", "r2SCAN_barriers_by_extent_of_travel_eV": {"in all three dimensions": 1.33}}, "path": {"about": "Structures and energies here are r²SCAN's as relaxed, before the final single points, and energies count from form A. A letter stands for all of a form's copies by symmetry, and a hop may be taken either way. Up to five of the lowest forms are listed, with those on the path. Other atoms than those named may lie well off their sites.", "forms": {"A": {"r2SCAN_energy_eV": 0.0, "is": "As between the sites, with a displaced In atom 3.0 Å from it. Nearest to the guest are 5 O at 1.71 to 1.83 Å."}, "B": {"r2SCAN_energy_eV": 0.1, "is": "As between the sites, with a displaced In atom 3.2 Å from it. Nearest to the guest are 4 O at 1.69 to 1.72 Å."}, "C": {"r2SCAN_energy_eV": 0.36, "is": "As between the sites. Nearest to the guest are 6 O at 1.83 to 1.90 Å."}, "D": {"r2SCAN_energy_eV": 0.39, "is": "As between the sites. Nearest to the guest are 5 O at 1.73 to 1.86 Å."}, "E": {"r2SCAN_energy_eV": 0.43, "is": "As 0.5 Å from a site of In, with a displaced In atom 2.9 Å from it. Nearest to the guest are 5 O at 1.75 to 1.91 Å."}, "F": {"r2SCAN_energy_eV": 0.57, "is": "As between the sites. Nearest to the guest are 4 O at 1.67 to 1.70 Å."}}, "hops": [{"hop": 1, "between": ["F", "A"], "largest_moves": "As by 1.4 Å and In by 1.4 Å", "r2SCAN_energies_along_it_eV": [0.57, 0.77, 0.79, 0.89, 1.08, 1.33, 0.65, 0.28, 0.16, 0.0], "is_the_highest": true}, {"hop": 2, "between": ["B", "A"], "largest_moves": "O by 0.9 Å and As by 0.4 Å", "r2SCAN_energies_along_it_eV": [0.1, 0.2, 0.4, 0.15, 0.0]}, {"hop": 3, "between": ["B", "D"], "largest_moves": "In by 0.8 Å, O by 0.7 Å and As by 0.5 Å", "r2SCAN_energies_along_it_eV": [0.1, 0.18, 0.46, 0.43, 0.39]}, {"hop": 4, "between": ["C", "D"], "largest_moves": "O by 0.6 Å", "r2SCAN_energies_along_it_eV": [0.36, 0.41, 0.45, 0.42, 0.39]}], "a_sequence_of_hops_that_repeats": [1, 1, 2, 3, 4, 4, 3, 2], "at_the_highest_saddle": "Nearest to the guest are 5 O at 1.77 to 1.87 Å."}, "r2SCAN_as_relaxed_by_sites_in_the_supercell_eV": {"80": 1.64, "320": 1.33, "80, for the larger cell's form and saddle": 1.64}, "structures": {"about": "The cells are the host's r²SCAN ones. The atoms are those within 4.5 Å of the guest, in Å from it, as r²SCAN relaxed them. The saddle needn't lie beside the lowest form.", "space_group": "Ia-3 (206)", "conventional_cell_ang": [[10.157, 0.0, 0.0], [0.0, 10.157, 0.0], [0.0, 0.0, 10.157]], "supercell_ang": [[-10.157, 10.157, 10.157], [10.157, -10.157, 10.157], [10.157, 10.157, -10.157]], "lowest_form": ["As 0.00 0.00 0.00", "O -0.67 1.42 0.67", "O -0.68 -1.55 0.54", "O 1.40 -0.22 1.14", "O -1.09 -0.24 -1.45", "O 1.30 0.20 -1.28", "In 0.51 -1.78 2.37", "In 1.36 2.33 -1.41", "In -2.70 -1.33 -0.47", "In 2.71 -1.51 -0.32", "In 0.37 -1.08 -3.01", "O -0.53 -0.20 3.30", "O 1.89 2.72 0.58", "O 1.41 -2.49 -1.80", "O -0.62 2.68 -1.98", "In -2.12 1.08 2.45", "O -3.30 0.26 0.89", "O 1.78 -2.97 0.97", "In -2.19 1.23 -2.68", "In 3.03 1.24 1.78", "In 0.51 3.38 2.10", "In 0.53 -3.98 -0.46", "O 4.11 -0.22 0.53", "O -3.76 -0.12 -1.90", "O -0.99 0.21 -4.12", "In -1.86 3.86 -0.63", "O 1.87 2.15 3.29", "O -0.92 2.57 3.46", "O 3.61 2.01 -1.69", "O -3.33 2.61 -1.43"], "highest_saddle": ["As 0.00 0.00 0.00", "O 1.14 -1.33 0.18", "O -1.31 1.18 0.18", "O -0.95 -1.01 -1.14", "O 1.13 1.05 1.01", "O 0.93 0.77 -1.43", "O -1.07 -0.90 2.19", "In 2.82 0.10 -0.46", "In -0.26 2.68 -1.16", "In 0.41 0.48 2.90", "In -2.75 0.25 -1.25", "In 0.08 -2.97 -0.82", "O -1.40 1.54 -2.53", "In 0.03 0.23 -3.45", "O -3.66 -0.75 0.33", "O 1.75 -1.05 3.20", "O -1.24 -3.55 0.77", "In 2.35 -2.51 1.73", "O -1.13 1.76 3.26", "In -2.72 -2.30 1.62", "In -2.21 2.86 1.77", "O -0.96 3.93 0.28", "O 3.84 -1.31 0.75", "O 1.54 -4.01 0.38", "O 3.71 -0.76 -2.08", "O 4.08 1.56 0.31", "In 3.02 2.76 1.76", "O 1.39 -3.49 -2.43"]}, "notes_on_the_results": {"doubts": ["r²SCAN's barrier changed by -0.31 eV from the smaller supercell to the larger, so it may not be converged in the cell's size.", "In r²SCAN a form with the displaced host atom further from the guest, or the host further rearranged, lies up to 0.2 eV below the lowest compact form. It isn't the zero here, so the barrier may be too low by that much, or the defect may break up before it travels."]}, "warnings_in_any_run_including_those_set_aside": {"cutoff_below_recommended": "The cutoff of 420 eV is below the recommended 500 eV.", "neb_end_point": "The last end point is at least 0.436 eV higher than another geometry on the same side of the energy maximum, so the barrier from this end point is underestimated.", "lost_moment": "An atom or the cell lost its initial magnetic moment."}, "run_times": ["a first look at one charge, with several r²SCAN relaxations side by side, in our DFT code (81 atoms): 180 s on 16 vCPUs (AMD EPYC).", "a stretch of the search, which is many r²SCAN relaxations and elastic bands, in our DFT code, 2 runs (81 atoms): 4,232 to 6,184 s each on 16 vCPUs (AMD EPYC).", "r²SCAN single point, in our DFT code, 2 runs (81 atoms): 19 to 26 s each on 16 vCPUs (AMD EPYC).", "a stretch of the search, which is many r²SCAN relaxations and elastic bands, in our DFT code, 3 runs (321 atoms): 1,531 to 6,579 s each on 32 vCPUs (AMD EPYC).", "r²SCAN single point, at the higher cutoff and on the finer mesh, in our DFT code, 3 runs (321 atoms): 635 to 660 s each on 16 vCPUs (AMD EPYC).", "relaxations in r²SCAN and then in HSE06, in our DFT code, 2 runs (81 atoms): 74 to 81 s each on 16 vCPUs (AMD EPYC).", "elastic bands in r²SCAN and then in HSE06, with their ends' relaxations, in our DFT code (81 atoms): 503 s on 16 vCPUs (AMD EPYC).", "HSE06 single point, in our DFT code (81 atoms): 51 s on 16 vCPUs (AMD EPYC).", "r²SCAN single points that test a closed shell against spin-polarised states, in our DFT code (321 atoms): 570 s on 32 vCPUs (AMD EPYC).", "r²SCAN and HSE06 single points that test a closed shell against spin-polarised states, in our DFT code, 2 runs (81 atoms): 318 to 326 s each on 16 vCPUs (AMD EPYC)."]}